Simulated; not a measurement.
{"formula": "Ba3CdTa2O9", "space_group": "P-3m1", "property": "electric field gradients and quadrupole couplings", "method": {"name": "r²SCAN", "program": "dft", "known_error": "In our tests on 74 crystals, 83 quadrupole couplings of various elements lay typically 10% from the measured ones, and within 25% four times in five, though small ones can be far off."}, "notes": ["The gradients are for atoms at rest. Vzz is the tensor's principal value of largest size. A coupling is the size of eQVzz/h, for the isotope's tabulated quadrupole moment Q (Stone, IAEA, INDC(NDS)-0833, 2021). A site's number counts its element's sites in the structure's order.", "Spin–orbit coupling is left out, which can move the gradients at and beside Ta. In our tests it moved some heavy elements' by next to nothing, and Bi's in Bi₂Se₃ by over half.", "The remaining notes are on the crystal's structure and ground state.", "In a wide-gap oxide of Ti, V, Nb, Ta, Mo or W, the gap in r²SCAN is typically 0 to 15% below the measured edge of absorption, by our tests.", "With spin–orbit coupling a gap in r²SCAN is usually too narrow, so it needn't be nearer the real one than the gap without."], "structure": {"cell": {"a": 5.885, "c": 7.273}, "sites": [["Ba", "1a", 0, 0, 0], ["Ba", "2d", "1/3", "2/3", 0.3369], ["Cd", "1b", 0, 0, 0.5], ["Ta", "2d", "1/3", "2/3", 0.832], ["O", "3e", 0.5, 0, 0], ["O", "6i", 0.1767, 0.8233, 0.6864]], "relaxed_in": "r²SCAN", "starting_structure": "a calculated one from the Materials Project"}, "values": {"sites": {"Ba1": {"Vzz_1e21_V_per_m2": -0.5, "asymmetry": 0.0, "isotope": "137Ba", "quadrupole_coupling_size_MHz": 2.84, "highest_NQR_line_MHz": 1.42}, "Ba2": {"Vzz_1e21_V_per_m2": 1.04, "asymmetry": 0.0, "isotope": "137Ba", "quadrupole_coupling_size_MHz": 5.92, "highest_NQR_line_MHz": 2.96}, "Cd": {"Vzz_1e21_V_per_m2": -2.35, "asymmetry": 0.0}, "Ta": {"Vzz_1e21_V_per_m2": 4.25, "asymmetry": 0.0, "isotope": "181Ta", "quadrupole_coupling_size_MHz": 326, "highest_NQR_line_MHz": 69.8}, "O1": {"Vzz_1e21_V_per_m2": 2.21, "asymmetry": 0.1, "Vzz_axis": "at 21° to its shortest bond (to Ta)", "isotope": "17O", "quadrupole_coupling_size_MHz": 1.37, "highest_NQR_line_MHz": 0.409}, "O2": {"Vzz_1e21_V_per_m2": 1.53, "asymmetry": 0.09, "Vzz_axis": "at 18° to its shortest bond (to Ta)", "isotope": "17O", "quadrupole_coupling_size_MHz": 0.946, "highest_NQR_line_MHz": 0.283}}}, "ground_state": {"method": "r²SCAN", "program": "dft", "energy_above_hull_meV_per_atom": 0, "magnetic_order": "none"}, "notes_on_the_results": {"notes": ["By Löwdin's projections, O1's p orbital along the axis of Vzz holds 1.64 electrons, and the two across it 1.69 each on average; O2's p orbital along the axis of Vzz holds 1.66 electrons, and the two across it 1.68 each on average. These counts move charge from anions to cations, so they compare only between sites with like neighbours, and to about 0.03 electron. In our tests an imbalance of under 0.2 electron followed the gradient poorly."]}, "run_times": {"this_property": ["r²SCAN single point with electric field gradients (15 atoms, 240 k-points): 14 s on 4 vCPUs (AMD EPYC).", "r²SCAN single point (15 atoms, 240 k-points): 16 s on 4 vCPUs (AMD EPYC).", "Together these used 2.0 vCPU-minutes."]}}